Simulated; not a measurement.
{"formula": "FeIn2S4", "space_group": "Fd-3m", "property": "magnetic ground state among collinear orders", "method": {"name": "r²SCAN", "program": "dft", "known_error": "On insulators without a U in our tests, it told rightly whether a magnet has a net moment or is an antiferromagnet in 124 of 135, missed measured ordered moments by 0.4 μB on average, and gave an order to 9 of 22 that really have none. Its competing phases and elements may have used any of our builds. Put on one zero, their energies agreed within 0.13 meV per atom in nine of ten, but about one magnetic run in fifty ended in another state."}, "notes": ["The moments are spins alone, and a site's is that within a sphere whose radius is about 0.4 of its atom's shortest bond."], "caution": "Some of these results are doubtful; see the notes after them.", "structure": {"origin_choice": 2, "cell": {"a": 10.64}, "sites": [["Fe", "8a", 0.125, 0.125, 0.125], ["In", "16d", 0.5, 0.5, 0.5], ["S", "32e", 0.2535, 0.2535, 0.2535]], "relaxed_in": "r²SCAN", "starting_structure": "a calculated one from the Alexandria database"}, "values": {"magnetic_order": "antiferromagnetic", "kind_of_order_is_decided_in_this_method": true, "net_moment_μB_per_formula_unit": 0.0, "site_moments_μB": {"Fe": [3.33, -3.33], "S": [0.03, -0.03]}, "list_of_orders_from_another_structure_or_filling": [{"order": "the ground state's order (spins opposed in half of the Fe–Fe pairs at 4.60 Å)", "energy_meV_per_magnetic_atom": -43}, {"order": "parallel spins", "energy_meV_per_magnetic_atom": 0}, {"order": "spins opposed in all of the Fe–Fe pairs at 4.60 Å", "energy_meV_per_magnetic_atom": 27}, {"order": "spins opposed in 1/4 of the Fe–Fe pairs at 4.60 Å", "energy_meV_per_magnetic_atom": 28}]}, "ground_state": {"method": "r²SCAN", "program": "dft", "energy_above_hull_meV_per_atom": 16}, "notes_on_the_results": {"notes": ["By their coarse meshes of k-points, the list's energies can be several meV off.", "Spins are opposed in half of the Fe–Fe pairs at 4.61 Å. The spins form alternating (110) layers, 3.8 Å apart.", "This is the lowest state found from 14 collinear starts. The list's distances and energies, per Fe, are from rougher runs with fewer k-points, on the structure to which parallel spins first relaxed. With the two compared states relaxed and with the full k-points, this state lies 11.6 meV per Fe below parallel spins. The list leaves out further states, from +44 up.", "Parallel spins gain 40 meV per Fe on leaving the crystal's symmetry, under which the electrons share a degenerate level's orbitals equally. That comes from filling some of those orbitals rather than others, together with the distortion, and mostly from the filling if the atoms hardly move. The comparison of the orders allows for it.", "In its magnetic order, a distortion strains the crystal by up to 1.0% and shifts atoms by up to 0.01 Å, which is averaged out in the structure that is given.", "The list is from before parallel spins gained 40 meV per Fe, so its differences hold much of that gain, and aren't couplings of the spins.", "Calculated moments can open a gap as narrow as this crystal's in one that is really a metal, as r²SCAN's do in TaSe₂, though a real gap may also be wider."]}}